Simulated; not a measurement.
{"fragment": "tmm", "formula": "C4H6", "abbreviations": {"tmm": "trimethylenemethane, C4H6"}, "face": "RuAl(100)", "about": "Part of a network of reactions for the thermal atomic layer deposition of RuAl on itself. The slab was cut from the crystal at rev-vdW-DF2's lattice (a = 2.993 Å), and is 8.8 Å thick, with its lowest 57% of atoms held and Al outermost. In rev-vdW-DF2 it had the lowest surface energy of 8 endings of 5 low-index faces that aren't polar, each in its smallest cell, at chemical potentials midway between those of the film's equilibria with its two neighbouring solids. In rev-vdW-DF2's tests of this slab with Cl, CO and an adatom, a finer k-mesh than the energies' moved an energy of adsorption by up to 0.02 eV (0.9%), a wider cell (where the site was the same) by 0.02 eV (0.9%), and more held layers by 0.02 eV (1.2%), where the percentages are of those energies' mean size.", "method": "Plane-wave PAW DFT. rev-vdW-DF2 made the structures and vibrations, from starts that learned potentials proposed, and r²SCAN+rVV10, optB88-vdW and RPBE are single points on those structures. optB88-vdW is close kin to rev-vdW-DF2, so their agreement shows little, and RPBE has no dispersion, so it binds large fragments too weakly. A star marks what is adsorbed. Each fragment is alone in its cell on a clean face, where a film that grows is crowded and rough. Energies are electronic, with no zero-point energy unless they say so. The slab is Al48Ru36, with its lowest 48 atoms held, in a cell of 1.07 nm² by 25 Å, with a dipole correction. Its k-mesh is 2×2 shifted for structures and 3×3 for energies, which are extrapolated from a Gaussian smearing of 0.2 eV. Each energy had a search for lower electronic states. rev-vdW-DF2's also tested for a magnet, and the other methods have spin only where it found one. Free molecules and solids were relaxed in rev-vdW-DF2 too, in cells and meshes of their own, and each method has one cutoff for them and the slab. Atoms count as bonded within 1.22 times the sum of their covalent radii plus 0.1 Å, and hollows of different stacking aren't told apart. Wavenumbers are with the slab held still, so by the reduced mass the stretch of a bond to one of its atoms is too low, by up to about half where that atom is much the lighter.", "search": "The learned potential PET-MAD relaxed 112 starts, which were made by docking it at random sites. It then tried 64 changes to the lowest. Another learned potential relaxed 144 more starts. DFT relaxed 1 of the proposed structures.", "known_errors": ["Against 9 binding energies of H, O and small molecules on Ru, Rh and Ir, derived from measurements, the mean absolute error was 0.33 eV (29% of the mean size) in rev-vdW-DF2, 0.49 (43%) in r²SCAN+rVV10, 0.33 (29%) in optB88-vdW and 0.29 (25%) in RPBE. In rev-vdW-DF2, all of them were too strong. RPBE's error is mostly that of NH₃ and two alkanes, which it binds too weakly or not at all. In rev-vdW-DF2, 7 differences between them of over 0.2 eV (0.61 on average) were 25% off, and 100% had the right sign. So rev-vdW-DF2 missed our pass mark (0.2 eV and 25%, with differences under 50% off and 85% right in sign). Trends between faces are barely tested. No measured case had a halogen, a precursor or a large ligand, or was on Mo or a compound.", "A random 75 early fragments were searched again, about three times as hard and from another seed. In rev-vdW-DF2 that found a state over 0.1 eV lower (3% of a mean formation energy) in 6 of them, by at most 0.8 eV. The larger ones among them had had about 50 to 65 starts on PET-MAD, where later ones have 112."], "first_starts_that_became_something_else_on_PET-MAD": {"cyclo[C(CH2)CH2CH2]*": 6}, "formation_energy_eV": {"reaction": "4 CH4(g) → tmm* + 5 H2(g)", "rev-vdW-DF2": 2.56, "r²SCAN+rVV10": 3.14, "optB88-vdW": 2.43, "RPBE": 3.7, "range": "1.27 eV, 43% of their mean size (0.71 eV without RPBE)", "signs": "agree"}, "in_rev-vdW-DF2": {"bonded": "C to 1 Al (×3)", "bonds_to_the_slab_Å": {"C1–Al(s)": [2.16], "C5–Al(s)": [2.13], "C8–Al(s)": [2.16]}, "own_bonds_Å": {"C1–C4": 1.45, "C4–C5": 1.43, "C4–C8": 1.45}, "bader_charge_e": -1.56, "bader_charges_e": {"C1": -0.52, "C4": -0.01, "C5": -0.49, "C8": -0.52}, "work_function_eV": {"clean": 3.36, "with_it": 3.59}, "largest_move_of_a_slab_atom_Å": 0.28, "wavenumbers_cm-1": "128 129 145 302 333 341 422 443 602 638 677 730 807 824 875 968 991 1022 1034 1299 1320 1422 1429 1446 2953 2958 2991 3017 3020 3063", "structure_Å": "C1 0.00 0.00 2.28; H2 0.89 -0.34 2.82; H3 -0.25 1.03 2.56; C4 -1.11 -0.94 2.38; C5 -0.82 -2.33 2.29; H6 -1.61 -3.02 2.61; H7 0.19 -2.64 2.60; C8 -2.50 -0.52 2.28; H9 -2.68 0.52 2.58; H10 -3.18 -1.20 2.82; Al(s) 0.71 0.09 0.24; Al(s) -0.80 -2.45 0.16; Al(s) -3.18 -0.69 0.24"}, "run_times": ["a search for a fragment's poses with the learned potential PET-MAD (94 atoms): 431 s on 16 vCPUs (AMD EPYC).", "relaxations with a learned potential, and not DFT (94 atoms): 20 s on one shared H100.", "rev-vdW-DF2 relaxation of a slab, 2 runs (84 to 94 atoms): 28 to 79 s each on 16 vCPUs (AMD EPYC).", "rev-vdW-DF2 single point on a slab, with a search for lower electronic states, 3 runs (84 to 94 atoms): 19 to 298 s each on 16 vCPUs (AMD EPYC).", "r²SCAN+rVV10 single point on a slab, with a search for lower electronic states, 2 runs (84 to 94 atoms): 89 to 132 s each on 16 vCPUs (AMD EPYC).", "optB88-vdW single point on a slab, with a search for lower electronic states, 2 runs (84 to 94 atoms): 42 to 51 s each on 16 vCPUs (AMD EPYC).", "RPBE single point on a slab, with a search for lower electronic states, 2 runs (84 to 94 atoms): 21 to 50 s each on 16 vCPUs (AMD EPYC).", "rev-vdW-DF2 force constants of an adsorbate by finite differences in the DFT code, 2 runs (94 atoms): 467 to 494 s each on 16 vCPUs (AMD EPYC)."]}